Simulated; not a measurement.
{"material": "amorphous SiO₂/largely crystalline HfO₂ with an oxide layer of 75% Al and 25% Po", "family": "dipole layers between amorphous silica and largely crystalline hafnia", "design": {"dopant": "Po", "codopant": "Al", "share": 75}, "added_cations_1e14_per_cm2": {"Al": 5.44, "Po": 1.81}, "method": "Learned potentials made this structure. NEP89 quenched the two films, and PET-MAD relaxed them, and then, with every mass set to 25 u, melted the middle of the stack at 5000 K, held it at 3200 K for 4.5 ps, cooled it to 1400 K in 9 ps and then to 100 K, and relaxed it. r²SCAN at 500 eV (PAW, Γ point, dipole correction) then relaxed it for up to 12 steps, towards 0.12 eV/Å. Atoms tagged 0 stayed where the potentials put them, and those tagged 2 moved as one body. The undoped stacks' and crystalline oxides' values were calculated beforehand in the DFT code, with the same PAW files. A threshold shift is the vacuum step of a blank, which is the same stack with a layer of HfO₂, less this stack's.", "check_against_measurements": "This method missed its check: for six elements, differences between mean shifts were 0.32 V off, where 0.25 was allowed and predicting no change gives 0.44. That supports a large change's direction, and not its size. The other quantities are unchecked. Measured with Al alone, in other stacks: +40 mV for each 10¹⁴/cm² (Suarez-Segovia et al., IEEE Electron Device Letters), and +0.12 V for 0.56 nm of its oxide (Zheng et al., IEEE Transactions on Electron Devices, 2022). No measured shift was compared for Po.", "limits": "There is no silicon channel, gate metal or fixed charge, and the layer was put at the interface by hand. The potentials have no explicit long-range electrostatics. PET-MAD's energies favour large dipoles more than r²SCAN's do, so it probably exaggerates differences between layers. The slab's free faces can set its gap. The melt's height is fixed by an assumed volume for each oxide, which the added thickness mostly repeats.", "note": "This is one small glass. Its step scatters from glass to glass by 0.6 to 1.2 V, depending on the layer, so only the mean of many is a prediction. A state's shares are as the DFT code divides it among the atoms, and another division would give other shares.", "zero_of_the_shifts": "The blank only adds HfO₂ to HfO₂, which should shift nothing, yet its vacuum step lies 0.26 ± 0.05 V from that of the stack with no layer, for an unknown cause. So the zero of these shifts is unsure by about that much, and those from the blank were mostly more negative than the measured ones.", "threshold_shift_of_all_cells_V": {"mean": -0.368, "standard_error": 0.079, "cells": 126, "mean_from_the_stack_with_no_layer": -0.106}, "r2SCAN": {"vacuum_step_hafnia_less_silica_eV": -2.12, "slab_gap_eV": 1.37, "highest_filled_state_shares": {"Si": 0.04, "O": 0.95, "Hf": 0.0, "Al": 0.01, "Po": 0.0}, "lowest_empty_state_shares": {"Si": 0.03, "O": 0.46, "Hf": 0.0, "Al": 0.01, "Po": 0.51}, "threshold_shift_V": 0.612, "largest_force_left_eV_per_angstrom": 0.435, "dopants": {"Al": {"effective_coordination_number": 4.21, "oxygen_bond_angstrom": 1.796, "share_of_its_oxygens_on_Si": 0.44, "share_of_its_oxygens_on_Hf": 0.64}, "Po": {"effective_coordination_number": 4.65, "oxygen_bond_angstrom": 2.186, "share_of_its_oxygens_on_Si": 0.2, "share_of_its_oxygens_on_Hf": 0.8}}, "Si_O_Si_bridges": 39, "oxygens_on_one_Si": 18, "O_O_bonds": 0}, "structure_from_the_learned_potentials": {"cell_angstrom": [10.5, 10.5, 29.0], "elements": "Si O O O O O O Si O Si O O Si O Si Si O O O O O O O Si O Si Si Si O Si O O Si O Si O O O Si Si O O O O O O Si Si O O O O O O Si Si O O O O O Si Si O O O O Si O Si O Si O Hf Hf O Hf Hf Hf O O Hf Hf O O Hf Hf O Hf O O O O O O O Hf O Hf Hf O O O Hf O O O O O O Hf O O Hf O O O Hf O O O Hf O O O Hf O Hf O O O O O O O Hf Hf O Hf Hf O O O O Al O O O Po O Al O O O O Al Al Al Al O O O O O Po", "tags": "000101010101000101100110101010011100000101101001111000110010110010111110122221212221221211212122211112212211221111111222222112211121212112212111111111111111111111111", "positions_angstrom": [[4.192, 7.309, 6.404], [10.113, 2.678, 7.08], [5.676, 0.878, 5.282], [4.551, 4.463, 12.204], [7.445, 2.252, 6.788], [4.185, 6.994, 12.047], [2.158, 2.069, 6.559], [3.887, 8.477, 11.294], [2.629, 6.923, 6.176], [0.314, 4.682, 14.47], [1.363, 6.406, 8.505], [2.455, 5.47, 10.698], [7.486, 5.762, 8.738], [6.693, 7.176, 8.625], [5.198, 10.013, 6.101], [8.59, 0.243, 9.935], [8.448, 8.192, 6.538], [7.61, 5.507, 10.381], [0.388, 6.952, 11.06], [10.499, 6.681, 6.137], [5.989, 3.708, 5.414], [3.702, 2.653, 10.682], [2.581, 8.115, 10.369], [3.377, 1.341, 7.354], [8.015, 1.162, 16.472], [1.363, 6.176, 6.877], [0.681, 9.662, 13.991], [5.959, 2.256, 6.164], [3.939, 9.422, 12.583], [1.162, 3.162, 7.24], [6.44, 9.789, 7.122], [10.25, 5.694, 13.256], [1.657, 6.76, 10.066], [10.078, 0.048, 10.579], [8.837, 1.728, 7.385], [5.156, 6.067, 6.045], [8.263, 9.516, 8.941], [6.666, 4.734, 7.784], [5.213, 7.354, 9.242], [7.945, 4.638, 14.86], [4.788, 8.552, 5.498], [1.231, 1.988, 10.983], [4.853, 5.914, 9.904], [4.737, 2.256, 7.264], [7.484, 0.182, 11.07], [1.644, 3.34, 8.796], [6.424, 5.077, 6.19], [0.038, 1.15, 11.703], [10.461, 8.376, 13.252], [3.804, 2.195, 13.386], [9.411, 3.978, 14.878], [8.926, 6.031, 8.055], [8.643, 1.626, 8.992], [3.774, 10.405, 6.77], [4.592, 2.801, 12.061], [0.569, 6.984, 12.7], [4.245, 7.67, 8.002], [7.83, 5.786, 5.69], [5.142, 8.592, 10.282], [1.404, 4.589, 6.554], [7.585, 4.299, 20.073], [7.128, 0.286, 15.351], [8.938, 6.659, 6.544], [8.978, 0.225, 6.772], [0.795, 0.383, 12.934], [2.813, 1.052, 8.852], [7.962, 6.299, 14.936], [2.333, 2.268, 9.865], [2.049, 6.797, 13.29], [3.969, 5.574, 11.222], [7.411, 9.189, 15.845], [8.029, 9.513, 7.33], [7.122, 3.848, 15.971], [9.402, 1.536, 23.291], [4.155, 9.37, 22.19], [0.656, 7.931, 23.715], [5.903, 1.535, 23.292], [0.791, 3.066, 18.384], [9.402, 6.786, 23.29], [4.15, 10.202, 20.124], [2.404, 8.253, 21.898], [7.652, 9.373, 22.193], [2.404, 6.783, 23.287], [5.875, 4.472, 18.186], [0.65, 5.49, 23.657], [0.654, 4.119, 22.189], [9.381, 0.443, 19.649], [7.648, 5.492, 23.664], [2.328, 0.328, 19.552], [5.586, 0.76, 15.373], [7.654, 2.685, 23.717], [10.346, 10.06, 15.279], [5.904, 3.005, 21.902], [0.197, 1.974, 16.938], [7.655, 7.934, 23.718], [4.153, 7.931, 23.716], [7.652, 4.122, 22.192], [4.134, 4.368, 20.013], [3.882, 0.239, 14.497], [7.346, 3.07, 17.812], [2.49, 9.459, 18.086], [2.404, 3.003, 21.896], [4.151, 2.682, 23.716], [4.136, 3.4, 18.006], [7.649, 0.243, 23.666], [9.392, 0.284, 21.706], [7.313, 4.528, 13.288], [2.73, 1.323, 15.531], [0.656, 2.681, 23.715], [2.399, 0.279, 21.705], [7.454, 8.25, 18.113], [9.339, 7.486, 17.897], [5.688, 9.399, 18.189], [2.485, 5.897, 19.605], [0.493, 1.628, 19.74], [7.137, 6.747, 19.39], [9.245, 1.996, 12.143], [0.654, 9.369, 22.189], [9.402, 8.257, 21.902], [5.899, 0.282, 21.706], [0.65, 0.24, 23.659], [4.153, 4.12, 22.189], [2.4, 5.528, 21.704], [5.513, 1.908, 18.238], [7.682, 0.514, 13.883], [5.904, 6.783, 23.291], [5.898, 5.532, 21.704], [4.143, 8.041, 17.367], [0.649, 9.595, 20.043], [2.203, 7.014, 17.672], [4.154, 0.24, 23.662], [0.637, 4.398, 20.059], [5.904, 8.256, 21.902], [2.725, 2.071, 18.635], [9.391, 5.532, 21.705], [5.983, 0.348, 19.493], [0.675, 8.314, 18.334], [9.403, 3.007, 21.902], [2.404, 1.534, 23.289], [3.662, 7.667, 14.083], [4.153, 5.489, 23.66], [7.807, 1.577, 19.262], [7.683, 9.556, 19.93], [2.281, 4.573, 18.069], [9.751, 0.616, 16.471], [2.212, 9.236, 14.424], [6.118, 7.241, 16.927], [1.451, 3.664, 14.001], [9.172, 5.563, 19.469], [4.334, 6.769, 19.163], [7.583, 1.354, 12.355], [3.464, 3.913, 16.085], [6.07, 2.249, 12.096], [4.396, 8.982, 15.541], [0.854, 7.044, 19.831], [6.78, 7.598, 15.32], [5.742, 5.564, 19.684], [2.446, 5.521, 16.463], [2.792, 2.887, 14.755], [9.761, 10.021, 17.919], [0.877, 5.475, 15.761], [3.688, 6.599, 15.782], [5.893, 7.364, 13.805], [9.276, 3.913, 18.101], [7.453, 6.339, 12.43]]}, "structure_after_r2SCAN": {"cell_angstrom": [10.5, 10.5, 29.0], "elements": "Si O O O O O O Si O Si O O Si O Si Si O O O O O O O Si O Si Si Si O Si O O Si O Si O O O Si Si O O O O O O Si Si O O O O O O Si Si O O O O O Si Si O O O O Si O Si O Si O Hf Hf O Hf Hf Hf O O Hf Hf O O Hf Hf O Hf O O O O O O O Hf O Hf Hf O O O Hf O O O O O O Hf O O Hf O O O Hf O O O Hf O O O Hf O Hf O O O O O O O Hf Hf O Hf Hf O O O O Al O O O Po O Al O O O O Al Al Al Al O O O O O Po", "tags": "000101010101000101100110101010011100000101101001111000110010110010111110122221212221221211212122211112212211221111111222222112211121212112212111111111111111111111111", "positions_angstrom": [[4.192, 7.309, 6.404], [10.113, 2.678, 7.08], [5.676, 0.878, 5.282], [4.386, 4.549, 12.211], [7.445, 2.252, 6.788], [3.95, 7.086, 11.966], [2.158, 2.069, 6.559], [3.754, 8.564, 11.182], [2.629, 6.923, 6.176], [-0.064, 4.724, 14.265], [1.363, 6.406, 8.505], [2.336, 5.529, 10.67], [7.486, 5.762, 8.738], [6.693, 7.176, 8.625], [5.198, 10.013, 6.101], [8.462, 0.274, 9.91], [8.448, 8.192, 6.538], [7.583, 5.477, 10.395], [0.25, 7.034, 10.961], [10.499, 6.681, 6.137], [5.989, 3.708, 5.414], [3.579, 2.729, 10.652], [2.456, 8.206, 10.258], [3.377, 1.341, 7.354], [7.643, 1.13, 16.106], [1.363, 6.176, 6.877], [0.391, 9.659, 13.968], [5.959, 2.256, 6.164], [3.717, 9.54, 12.442], [1.162, 3.162, 7.24], [6.44, 9.789, 7.122], [9.866, 5.768, 13.042], [1.562, 6.826, 10.03], [9.863, 0.014, 10.707], [8.837, 1.728, 7.385], [5.156, 6.067, 6.045], [8.263, 9.516, 8.941], [6.666, 4.734, 7.784], [5.213, 7.354, 9.242], [7.618, 4.642, 14.843], [4.788, 8.552, 5.498], [1.13, 1.881, 10.953], [4.832, 5.934, 9.943], [4.737, 2.256, 7.264], [7.209, 0.379, 10.854], [1.644, 3.34, 8.796], [6.424, 5.077, 6.19], [-0.16, 1.207, 11.712], [10.171, 8.412, 13.161], [3.494, 2.303, 13.278], [9.086, 3.988, 14.772], [8.926, 6.031, 8.055], [8.643, 1.626, 8.992], [3.774, 10.405, 6.77], [4.409, 2.892, 12.046], [0.331, 7.046, 12.595], [4.245, 7.67, 8.002], [7.83, 5.786, 5.69], [5.089, 8.597, 10.272], [1.404, 4.589, 6.554], [7.015, 4.621, 19.766], [6.822, 0.25, 15.018], [8.938, 6.659, 6.544], [8.978, 0.225, 6.772], [0.439, 0.502, 13.068], [2.813, 1.052, 8.852], [7.688, 6.292, 14.9], [2.251, 2.239, 9.854], [1.776, 6.78, 13.223], [3.838, 5.638, 11.189], [7.079, 9.179, 15.621], [8.029, 9.513, 7.33], [6.744, 3.934, 15.95], [8.888, 1.836, 23.011], [3.64, 9.669, 21.91], [0.141, 8.23, 23.434], [5.388, 1.834, 23.012], [0.296, 3.285, 18.256], [8.888, 7.085, 23.01], [3.665, 10.434, 19.836], [1.89, 8.553, 21.618], [7.137, 9.672, 21.913], [1.889, 7.082, 23.007], [5.292, 4.854, 17.981], [0.135, 5.79, 23.377], [0.139, 4.419, 21.908], [8.954, 0.736, 19.37], [7.134, 5.792, 23.384], [1.845, 0.569, 19.282], [5.3, 0.758, 14.949], [7.14, 2.984, 23.437], [10.176, 9.885, 15.398], [5.389, 3.305, 21.622], [-0.38, 1.822, 17.133], [7.14, 8.234, 23.438], [3.638, 8.231, 23.436], [7.137, 4.422, 21.911], [3.521, 4.591, 19.768], [3.502, 0.305, 14.294], [6.855, 3.514, 17.926], [2.009, 9.671, 17.844], [1.889, 3.302, 21.616], [3.636, 2.981, 23.436], [3.646, 3.645, 17.804], [7.134, 0.543, 23.386], [8.877, 0.583, 21.426], [7.076, 4.503, 13.232], [2.371, 1.407, 15.368], [0.141, 2.981, 23.435], [1.884, 0.578, 21.425], [7.13, 8.622, 17.86], [8.919, 7.476, 17.608], [5.288, 9.656, 17.925], [2.01, 6.112, 19.345], [0.041, 1.937, 19.718], [6.792, 7.116, 19.216], [9.049, 2.112, 12.038], [0.139, 9.669, 21.909], [8.887, 8.557, 21.622], [5.384, 0.582, 21.426], [0.135, 0.54, 23.379], [3.638, 4.42, 21.909], [1.885, 5.828, 21.424], [5.063, 2.23, 18.099], [7.514, 0.365, 13.59], [5.389, 7.082, 23.01], [5.383, 5.831, 21.424], [3.783, 8.22, 17.187], [0.137, 9.858, 19.706], [1.774, 7.223, 17.399], [3.639, 0.54, 23.381], [0.22, 4.688, 19.807], [5.39, 8.556, 21.622], [2.232, 2.3, 18.393], [8.876, 5.832, 21.425], [5.506, 0.601, 19.247], [0.23, 8.538, 17.988], [8.888, 3.307, 21.622], [1.889, 1.833, 23.009], [3.436, 7.696, 13.958], [3.638, 5.789, 23.38], [7.353, 1.863, 19.059], [7.206, 9.875, 19.707], [1.78, 4.787, 17.802], [9.271, 0.56, 16.296], [1.934, 9.236, 14.239], [5.749, 7.42, 16.823], [1.044, 3.676, 13.804], [8.784, 5.977, 19.188], [3.888, 7.05, 19.019], [7.38, 1.427, 12.213], [3.014, 4.066, 15.855], [5.874, 2.336, 12.127], [4.05, 9.089, 15.378], [0.323, 7.279, 19.502], [6.462, 7.558, 15.223], [5.366, 5.949, 19.459], [2.029, 5.695, 16.219], [2.42, 2.961, 14.581], [8.964, 9.964, 17.745], [0.488, 5.626, 15.47], [3.396, 6.679, 15.665], [5.614, 7.328, 13.717], [8.867, 4.222, 17.903], [7.386, 6.247, 12.376]]}, "run_times": ["melt and quench of 2 cells with the learned potential PET-MAD, 64 runs (165 atoms): 3,810 to 7,407 s each on 4 vCPUs (AMD EPYC).", "r²SCAN relaxation, 127 runs (165 atoms): 298 to 1,766 s each on 16 vCPUs (AMD EPYC, Intel Xeon).", "HSE06 single point, 4 runs (165 atoms): 636 to 881 s each on 16 vCPUs (AMD EPYC, Intel Xeon)."]}